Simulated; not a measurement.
{"formula": "CaMg3Pd", "space_group": "Pnma", "property": "orbital make-up of the electronic states", "method": {"name": "r²SCAN, with Löwdin's projections of the states", "program": "our DFT code", "known_error": "In our tests on 61 crystals, our DFT code and VASP agreed within 0.05 eV on a centre and 1 point on a share nine times in ten, but another choice of orbitals often changes a share by 10 to 60% of itself, and typically moves a centre by 0.1 eV, or by 0.3 for an early metal's d and 0.7 for a metal's p."}, "notes": ["Our DFT code projects the states on free atoms' orbitals, made orthogonal by Löwdin's method, and our own script averages over energy, so counts and shares are approximate.", "A shell's centre is the mean energy of the middle 80% of its filled states, over all its element's atoms, and its marks are the means around their 10% and 90% points. Its count includes its share of the bonds, so a formally empty shell has one too.", "Energies are from the Fermi level, and states are counted down to −12 eV. A shell may have gaps between its marks, so its centre is a mean and needn't be a level. Weight in a distant band can pull a mark far out, and the centre too.", "Densities of states are of both spins, and are converged to about 5%, except beside narrow peaks and in dips. Those at the Fermi level are averaged over about 0.1 eV, so beside a steep edge they take in its tail.", "The empty d shell of Ca is projected on for the shares, and not for the counts.", "The d shell of Ca is wide enough to take in part of the neighbours' states, so its weight at the Fermi level can be too high."], "caution": "Some of these results are doubtful; see the notes after them.", "structure": {"cell": {"a": 9.211, "b": 4.238, "c": 12.117}, "sites": [["Ca", "4c", 0.1841, 0.25, 0.0112], ["Mg", "4c", 0.0461, 0.25, 0.4194], ["Mg", "4c", 0.3442, 0.25, 0.278], ["Mg", "4c", 0.4018, 0.25, 0.7306], ["Pd", "4c", 0.1348, 0.25, 0.6355]], "relaxed_in": "r²SCAN", "starting_structure": "a calculated one from the Alexandria database"}, "values": {"filled_shells": {"Pd 4d": {"electrons_per_atom": 9.7, "centre_eV": -3.33, "lower_mark_eV": -3.9, "upper_mark_eV": -2.6}}, "states_at_the_fermi_level_per_eV_per_atom": 0.48, "mean_states_per_eV_per_atom_in_ranges_from_the_fermi_level": {"−1.5 to 0 eV": 0.41, "−0.3 to 0 eV": 0.5, "0 to 0.3 eV": 0.47, "0 to 1.5 eV": 0.52}, "shares_at_the_fermi_level_percent": {"Ca 3d": 26, "Pd 4d": 5, "the rest": 70}, "states_at_the_fermi_level_per_eV_per_atom_of_its_element": {"Ca 3d": 0.61, "Pd 4d": 0.11}}, "ground_state": {"method": "r²SCAN", "program": "our DFT code", "energy_above_hull_meV_per_atom": 14, "magnetic_order": "none"}, "notes_on_the_results": {"notes": ["Within 1.5 eV of the Fermi level the density of states, per eV and atom and averaged over about 0.1 eV, is highest (0.58) at +1.30 eV. Within 1.5 eV of the Fermi level it is lowest (0.33) at the lower end of that range.", "The rest of the states lies in shells that aren't named, such as most elements' outer s, or in no orbital, as between the atoms. At the Fermi level it is so large that the named shells are a poor description. Most metals' empty p shells aren't projected on, so their neighbours' counts and shares take in part of that weight."]}, "run_times": {"this_property": ["Our DFT code, r²SCAN single point with density of states, 2 runs (20 atoms, 108 k-points, 672-point k-mesh for the density of states): 51 to 63 s each on 16 vCPUs (AMD EPYC).", "Of these, the runs added for the analysis of the shells (methods run: r²SCAN) used 14 vCPU-minutes.", "Of these, the runs added for the analysis of the Fermi level (methods run: r²SCAN) used 17 vCPU-minutes.", "A calculation may also rest on runs that weren't added for it."]}}